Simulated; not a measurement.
{"formula": "ScPO4", "space_group": "I4_1/amd", "property": "point defect", "of": {"defect": "Mg on Sc's site"}, "method": {"name": "DD-RSH-CAM supercell at one k-point, with the atoms held where r²SCAN left them after a search in PBEsol, and corrected for its size", "program": "VASP 6.6.1, with our DFT code for the band gap and the permittivities, and pydefect 0.10.1 for the correction", "known_error": "Four deep acceptors' levels were 0.4 to 1.2 eV deeper than measured."}, "notes": ["Charges from +1 to −1 were calculated, in a supercell of 96 atoms whose images lie 11.0 Å apart. There, at one mean-value k-point, away from Γ, VASP relaxed eight defect structures with PBEsol, and then, with r²SCAN, the best at each charge that the defect held. A relaxation stops, often at its first step in the second functional, once it is predicted to gain under 4 meV more in the first or 8 meV in the second, and that gain is counted. One that runs out of steps may have up to 50 meV left. The size correction (after Kumagai and Oba) uses a static permittivity of 10.2 to 12.7 by axis.", "Only the nearest neighbours are listed, so longer bonds may be left out.", "In our tests on nine oxides of Zn, Cd or main-group metals, DD-RSH-CAM's gap was always wider than the measured one, by 0.7 eV on average. So this gap may be too wide, and levels may lie nearer one edge or both than is given.", "The remaining notes are on the crystal's structure and ground state.", "The gap in r²SCAN is typically 20 to 30% too narrow, by our tests."], "caution": "Some of these results are doubtful; see the notes after them.", "values": {"host_band_gap_eV": 8.87, "stable_charges": [0, -1], "further_charges_may_be_stable": true, "transition_levels": [{"charges": "0/-1", "above_valence_band_eV": 1.49, "below_conduction_band_eV": 7.38}]}, "structure": {"origin_choice": 2, "cell": {"a": 6.591, "c": 5.793}, "sites": [["Sc", "4a", 0, 0.75, 0.125], ["P", "4b", 0, 0.25, 0.375], ["O", "16h", 0, 0.0698, 0.2065]], "relaxed_in": "r²SCAN", "starting_structure": "a measured one from the Crystallography Open Database"}, "ground_state": {"method": "r²SCAN", "program": "our DFT code", "energy_above_hull_meV_per_atom": 0, "magnetic_order": "none"}, "notes_on_the_results": {"notes": ["VASP then ran DD-RSH-CAM on two of the defect's structures and on the perfect cell, with the atoms held. Those are the states that were stable in r²SCAN or might become so, and the hybrid hasn't tested any other charge. The valence-band top is the perfect cell's highest level, moved by r²SCAN's step from its k-point to the true top, and the gap of 8.9 eV is DD-RSH-CAM's by our DFT code. DD-RSH-CAM's share of exact exchange falls from 100% at short range to 28% at long range, which is the inverse of the crystal's electronic permittivity, and is half way between at 0.3 Å.", "As the Fermi level rises through the gap, the defect's charge goes from 0 to −1. (0/−1) lies 1.49 eV above the valence-band top and 7.38 eV below the conduction-band bottom. No positive state was found to be stable in the gap (but no starting structure put a second hole into the first one's distortion).", "Counting from the valence-band top, the study from r²SCAN's energies, in HSE06's gap of 6.7 eV, has (0/−1) at 1.01 eV. That puts (0/−1) 5.68 eV below HSE06's conduction-band bottom. That study's energy at a charge of 0 isn't plain r²SCAN's, whose self-interaction tends to spread a carrier. The trapped hole's energy is taken from its orbital, as calculated in the same structure without that carrier.", "At a charge of −1, it has 8 O at 2.15 to 2.32 Å, where Sc had 8 O at 2.16 to 2.26 Å. At a charge of 0, with one unpaired electron and 85% of the atoms' spin on two O, it has 8 O at 2.12 to 2.45 Å, where Sc had 8 O at 2.16 to 2.26 Å.", "At a charge of 0, DD-RSH-CAM leaves a force of 1.1 eV/Å, net of any in the perfect cell, on an atom, so that state might gain up to some tenths of an eV by relaxing. With self-interaction taken out, the study in r²SCAN traps a hole 1.01 eV from the valence-band top, at a charge of 0. Methods can differ by half an eV or more on such a carrier, even on one structure."]}, "run_times": {"this_property": ["Our DFT code, r²SCAN DFPT permittivity and Born charges with their ground state (12 atoms, 72 k-points, further k-points of its own for the field's response): 6 s on 4 vCPUs (AMD EPYC).", "Our DFT code, RPA@r²SCAN dielectric matrix at one q-point with its ground state (12 atoms, 4 k-points, 1,130 empty bands, 150 eV screening cutoff): 18 s on 16 vCPUs (Intel Xeon).", "Our DFT code, DD-RSH-CAM single point (12 atoms, 45 k-points): 11 s on 16 vCPUs (Intel Xeon 6975P-C).", "Our DFT code, DD-RSH-CAM's screened stand-in single point with band energies (12 atoms, 45 k-points, bands at 3 k-points): 22 s on 16 vCPUs (Intel Xeon).", "Our DFT code, r²SCAN single point (12 atoms, 72 k-points): 6 s on 4 vCPUs (Intel Xeon Platinum 8375C).", "Our DFT code, HSE06 single point with band energies (12 atoms, 45 k-points, bands at 3 k-points): 20 s on 16 vCPUs (AMD EPYC).", "Our DFT code, r²SCAN single point with band energies (12 atoms, 192 k-points, bands at 4 k-points): 6 s on 4 vCPUs (AMD EPYC).", "Our DFT code, r²SCAN DFPT Γ-point phonons, permittivity and Born charges with their ground state (12 atoms, 72 k-points, further k-points of its own for the field's response): 12 s on 16 vCPUs (Intel Xeon).", "pydefect, finite-size charge corrections, 15 runs: 2 to 4 s each on 4 vCPUs (AMD EPYC), summing to 51 s.", "Its runs, timed or not, include those on the perfect crystal, and the semilocal search for the defect's structures."]}}